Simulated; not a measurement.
{"formula": "Sb2AsS2", "space_group": "C2/m", "property": "spin–orbit splittings at the band edges", "method": {"name": "r²SCAN with spin–orbit coupling", "program": "dft", "known_error": "In our tests on 11 semiconductors with no atom heavier than tellurium, r²SCAN's split-off energies were typically 5% under the measured ones (in Carrier and Wei, arXiv:cond-mat/0403409), while its gaps are usually too narrow, and its spin splittings have had only one test against measurement (Sakano et al., arXiv:1205.3005)."}, "notes": ["The bands, and so the gap, were made self-consistent with spin–orbit coupling, with no atom moved.", "The crystal has an inversion, which with time reversal keeps every level twofold, so no band's spins are split.", "Coordinates of k are in the reciprocal axes of the conventional cell."], "caution": "The crystal's structure or ground state is in some doubt; see the notes after the results.", "values": {"r²SCAN_gap_without_the_coupling_eV": 0.37, "r²SCAN_gap_with_the_coupling_eV": 0.34, "valence_top_at": "zone-boundary point k = (1, 0, −1)", "conduction_bottom_at": "zone-boundary point k = (1, 0, −0.5)", "valence_spin_splitting_meV": 0, "valence_spin_splitting_coefficient_α_eV_Å": 0, "conduction_spin_splitting_meV": 0, "conduction_spin_splitting_coefficient_α_eV_Å": 0}, "structure": {"cell": {"a": 10.886, "b": 3.95, "c": 12.747, "beta": 116.44}, "sites": [["Sb", "4i", 0.0499, 0, 0.3301], ["Sb", "4i", 0.1909, 0, 0.1011], ["As", "4i", 0.3949, 0, 0.5117], ["S", "4i", 0.2037, 0, 0.7369], ["S", "4i", 0.3996, 0, 0.0747]], "relaxed_in": "r²SCAN+rVV10", "starting_structure": "a measured one from the Crystallography Open Database"}, "ground_state": {"method": "r²SCAN+rVV10", "program": "dft", "energy_above_hull_meV_per_atom": 0, "magnetic_order": "none"}, "notes_on_the_results": {"notes": ["Without the coupling, neither edge is a threefold level that lies clear of the other bands, so no split-off energy is given.", "The remaining notes are on the crystal's structure and ground state.", "In r²SCAN+rVV10, a gap as narrow as this crystal's is often half the real one, or less."]}, "run_times": {"this_property": ["r²SCAN single point, 2 runs (10 atoms): 4 s (36 k-points) and 11 s (180 k-points) on 4 vCPUs (AMD EPYC).", "r²SCAN single point with band energies (10 atoms, 120 k-points, bands at 169 k-points): 8 s on 16 vCPUs (AMD EPYC).", "r²SCAN single point with band energies, 3 runs (10 atoms, 120 k-points): from 10 s (bands at 10 k-points) to 12 s (bands at 20 k-points) on 4 vCPUs (AMD EPYC), summing to 32 s.", "r²SCAN+SOC single point with band energies (10 atoms, 100 k-points, with a search for the band edges): 4.9 min on 16 vCPUs (Intel Xeon).", "Together these used 84 vCPU-minutes."]}}